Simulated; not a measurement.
{"formula": "Cr5Rh6Pd", "space_group": "Immm", "property": "orbital make-up of the electronic states", "method": {"name": "r²SCAN, with Löwdin's projections of the states", "program": "our DFT code", "known_error": "In our tests on 61 crystals, our DFT code and VASP agreed within 0.05 eV on a centre and 1 point on a share nine times in ten, but another choice of orbitals often changes a share by 10 to 60% of itself, and typically moves a centre by 0.1 eV, or by 0.3 for an early metal's d and 0.7 for a metal's p."}, "notes": ["Our DFT code projects the states on free atoms' orbitals, made orthogonal by Löwdin's method, and our own script averages over energy, so counts and shares are approximate.", "A shell's centre is the mean energy of the middle 80% of its filled states, over all its element's atoms, and its marks are the means around their 10% and 90% points. Its count includes its share of the bonds, so a formally empty shell has one too.", "Energies are from the Fermi level, and states are counted down to −12 eV, or −17 for Cr 3d. A shell may have gaps between its marks, so its centre is a mean and needn't be a level. Weight in a distant band can pull a mark far out, and the centre too.", "Densities of states are of both spins, and are converged to about 5%, except beside narrow peaks and in dips. Those at the Fermi level are averaged over about 0.1 eV, so beside a steep edge they take in its tail.", "The rest of the states lies in shells that aren't named, such as most elements' outer s, or in no orbital, as between the atoms. Most metals' empty p shells aren't projected on, so their neighbours' counts and shares take in part of that weight.", "The remaining notes are on the crystal's structure and ground state.", "r²SCAN puts the magnetic metals Cr, Fe and Co too low in energy beside many of their compounds, so one that has been made can seem unstable, most of all where that element is among its competing phases.", "r²SCAN can give a metal moments that are too large, or that the real one lacks, and can choose the wrong order.", "r²SCAN's large moments on Cr made several metals' volumes over 5% too large in our tests."], "values": {"filled_shells": {"Cr 3d": {"electrons_per_atom": 4.9, "centre_eV": -1.96, "lower_mark_eV": -4.4, "upper_mark_eV": -0.4}, "Rh 4d": {"electrons_per_atom": 8.3, "centre_eV": -2.77, "lower_mark_eV": -4.8, "upper_mark_eV": -0.7}, "Pd 4d": {"electrons_per_atom": 9.2, "centre_eV": -3.57, "lower_mark_eV": -5.1, "upper_mark_eV": -1.2}}, "states_at_the_fermi_level_per_eV_per_atom": 0.75, "mean_states_per_eV_per_atom_in_ranges_from_the_fermi_level": {"−1.5 to 0 eV": 1.44, "−0.3 to 0 eV": 1.03, "0 to 0.3 eV": 0.73, "0 to 1.5 eV": 0.7}, "shares_at_the_fermi_level_percent": {"Rh 4d": 44, "Cr 3d": 38, "Pd 4d": 4, "the rest": 14}, "states_at_the_fermi_level_per_eV_per_atom_of_its_element": {"Cr 3d": 0.69, "Rh 4d": 0.66, "Pd 4d": 0.4}}, "structure": {"cell": {"a": 3.831, "b": 7.445, "c": 11.525}, "sites": [["Cr", "2a", 0, 0, 0], ["Cr", "4i", 0, 0, 0.3337], ["Cr", "4j", 0.5, 0, 0.1662], ["Rh", "4h", 0, 0.2577, 0.5], ["Rh", "8l", 0, 0.2467, 0.1671], ["Pd", "2d", 0.5, 0, 0.5]], "relaxed_in": "r²SCAN", "starting_structure": "a calculated one from the Alexandria database"}, "ground_state": {"method": "r²SCAN", "program": "our DFT code", "energy_above_hull_meV_per_atom": 22, "magnetic_order": "antiferromagnetic"}, "notes_on_the_results": {"notes": ["Within 1.5 eV of the Fermi level the density of states, per eV and atom and averaged over about 0.1 eV, is highest (1.78) at −0.75 eV. Within 1.5 eV of the Fermi level it is lowest (0.12) at the upper end of that range."]}, "run_times": {"this_property": ["Our DFT code, r²SCAN single point with density of states (24 atoms, 135 k-points, 918-point k-mesh for the density of states, spin-polarised): 3.4 min on 16 vCPUs (Intel Xeon)."]}}